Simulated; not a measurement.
{"formula": "Mg4GaSn4", "space_group": "I4/mmm", "property": "relaxed structure and formation energy", "method": {"name": "r²SCAN", "program": "dft", "known_error": "On alloys and other crystals with few anions or none in our tests, it missed measured formation enthalpies by 0.05 eV per atom and volumes by 1.5% on average. Its competing phases and elements may have used any of our builds. Put on one zero, their energies agreed within 0.13 meV per atom in nine of ten, but about one magnetic run in fifty ended in another state."}, "notes": ["The values with spin–orbit coupling rest on a further run, with no atom moved. All the others leave it out.", "The hull is built from a list of measured and predicted phases of these elements, in the same method. Most of those were relaxed by a learned potential and then loosely by DFT, which in a few left the potential's cell as it was.", "The states at the Fermi level are averaged over about 0.1 eV.", "The formation energy is relative to hcp Mg, α-Ga and grey Sn.", "Our list of phases has no other structure of this formula, so none was compared.", "r²SCAN puts grey tin, the reference for Sn, about 0.1 eV per atom too far below white tin, the metal (against the real difference in Mehl et al., arXiv:2010.07168). So a metal's formation energy can be about 0.1 eV too high for each Sn atom, as our fit to measured intermetallics also finds, with a wide scatter. That changes its energy above the hull only where elemental Sn is a competing phase."], "structure": {"cell": {"a": 9.721, "c": 4.398}, "sites": [["Mg", "8h", 0.3372, 0.3372, 0], ["Ga", "2a", 0, 0, 0], ["Sn", "8i", 0.3137, 0, 0]], "relaxed_in": "r²SCAN", "before_relaxation": {"source": "a calculated one from the Alexandria database", "space_group": "I4/m", "cell": {"a": 10.08, "c": 4.214}, "sites": [["Mg", "8h", 0.3301, 0.3526, 0], ["Ga", "2a", 0, 0, 0], ["Sn", "8h", 0.0267, 0.3202, 0]]}}, "values": {"formation_energy_eV_per_atom": -0.006, "energy_above_hull_meV_per_atom": 172, "cohesive_energy_eV_per_atom": 2.53, "band_gap_eV": 0.0, "states_at_fermi_level_per_eV_per_atom": 0.43, "unenhanced_sommerfeld_coefficient_mJ_per_K2_per_mol_of_atoms": 1.0, "density_g_per_cm3": 5.13, "volume_Å3_per_atom": 23.09, "magnetic_order": "none", "formation_energy_with_spin_orbit_eV_per_atom": -0.004, "band_gap_with_spin_orbit_eV": 0.0, "states_at_fermi_level_with_spin_orbit_per_eV_per_atom": 0.43, "dimensions_of_bonding": 3, "is_polar": false, "nearest_neighbours_Å": {"Ga–Sn": 3.05, "Mg–Sn": 3.08}, "neighbours": {"Mg": "6 Sn (4 at 3.08 and 2 at 3.29 Å), 2 Ga at 3.14 Å and 4 Mg (2 at 3.16 and 2 at 3.25 Å)", "Ga": "4 Sn at 3.05 Å and 8 Mg at 3.14 Å", "Sn": "1 Ga at 3.05 Å, 6 Mg (4 at 3.08 and 2 at 3.29 Å) and 5 Sn (4 at 3.38 and 1 at 3.62 Å) [cuboctahedron]"}, "lowest_mixture_of_other_formulas": [{"formula": "Mg2Sn", "space_group": "Fm-3m", "share_of_atoms": 0.6, "formation_energy_eV_per_atom": -0.26, "structure_is_from": "the Materials Project"}, {"formula": "Sn", "share_of_atoms": 0.244}, {"formula": "Mg2Ga5", "space_group": "I4/mmm", "share_of_atoms": 0.156, "formation_energy_eV_per_atom": -0.137, "structure_is_from": "the Materials Project"}], "energy_above_that_mixture_meV_per_atom": 172}, "notes_on_the_results": {"notes": ["DFT reaches this structure both by itself and after a learned potential has taken the relaxation's first steps. No distortion of lower symmetry was looked for, except any that an order of spins or orbitals brings, so the crystal may be unstable against one.", "The crystal's relaxation began in space group I4/m with 9 atoms in the primitive cell, and ended within 0.03 Å of the higher symmetry of space group I4/mmm.", "No moments survive from a start with parallel spins."]}, "run_times": {"relaxation_and_ground_state": ["The learned potential PET-MAD, first guess at the structure, which DFT may not use (9 atoms): 15 s on 4 vCPUs (AMD EPYC).", "r²SCAN single point, 4 runs (9 atoms): from 6 s (160 k-points, light settings) to 10 s (160 k-points, spin-polarised, light settings) on 4 vCPUs (AMD EPYC), summing to 35 s.", "r²SCAN relaxation, 4 runs (9 atoms): from 11 s (180 k-points, 6 steps) to 13 s (180 k-points, 5 steps) on 16 vCPUs (AMD EPYC), summing to 47 s.", "r²SCAN relaxation (9 atoms, 81 k-points, 5 steps): 12 s on 4 vCPUs (AMD EPYC).", "r²SCAN single point with band energies (9 atoms, 192 k-points, bands at 166 k-points): 6 s on 16 vCPUs (AMD EPYC).", "r²SCAN single point with density of states (9 atoms, 81 k-points, 648-point k-mesh for the density of states): 11 s on 4 vCPUs (AMD EPYC).", "r²SCAN+SOC single point with density of states (9 atoms, 81 k-points, 648-point k-mesh for the density of states): 14 s on 16 vCPUs (AMD EPYC).", "Together these used 23 vCPU-minutes."]}}